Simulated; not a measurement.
{"formula": "C9H7ClN2", "space_group": "P-1", "property": "band gap", "method": {"name": "HSE06, without phonons or spin–orbit coupling, but for the values that name the coupling", "program": "dft", "known_error": ""}, "notes": ["Coordinates of k are in the reciprocal axes of the conventional cell."], "structure": {"cell": {"a": 6.799, "b": 7.176, "c": 9.3, "alpha": 69.71, "beta": 72.29, "gamma": 64.98}, "sites": [["C", "2i", 0.0316, 0.2299, 0.1022], ["C", "2i", 0.058, 0.2579, 0.8055], ["C", "2i", 0.0813, 0.2721, 0.6468], ["C", "2i", 0.1591, 0.7423, 0.9501], ["C", "2i", 0.2422, 0.2348, 0.8612], ["C", "2i", 0.2797, 0.2657, 0.5479], ["C", "2i", 0.3762, 0.7236, 0.844], ["C", "2i", 0.4447, 0.2267, 0.7585], ["C", "2i", 0.4616, 0.2428, 0.6038], ["H", "2i", 0.0607, 0.7091, 0.3943], ["H", "2i", 0.2964, 0.2784, 0.4256], ["H", "2i", 0.3581, 0.8527, 0.7377], ["H", "2i", 0.3836, 0.7629, 0.4768], ["H", "2i", 0.4452, 0.5746, 0.8085], ["H", "2i", 0.4175, 0.7922, 0.1953], ["H", "2i", 0.4911, 0.7264, 0.9025], ["N", "2i", 0.1398, 0.7309, 0.0977], ["N", "2i", 0.2221, 0.2201, 0.0145], ["Cl", "2i", 0.009, 0.2051, 0.2999]], "relaxed_in": "r²SCAN+rVV10", "starting_structure": "a measured one from the Crystallography Open Database"}, "values": {"band_gap_eV": 3.7, "gap_type": "indirect", "valence_top_at": "zone-boundary point k = (0, 0, 0.5)", "conduction_bottom_at": "zone-boundary point k = (0.5, 0.5, 0.5)", "least_direct_gap_eV": 3.74, "least_direct_gap_at": "zone-boundary point k = (0, 0, 0.5)", "band_gap_with_spin_orbit_eV": 3.7}, "ground_state": {"method": "r²SCAN+rVV10", "program": "dft", "energy_above_hull_meV_per_atom": 274, "band_gap_eV": 2.96, "magnetic_order": "none"}, "notes_on_the_results": {"notes": ["Spin–orbit coupling doesn't change the gap in r²SCAN on this structure, and so is taken not to change HSE06's.", "The remaining notes are on the crystal's structure and ground state.", "Its volume ends 6% smaller than in the measured structure from which it began. The calculation leaves out thermal and zero-point expansion."]}, "run_times": {"this_property": ["HSE06 single point with band energies (38 atoms, 36 k-points, bands at 6 k-points): 25 s on 32 vCPUs (Intel Xeon).", "r²SCAN single point, 2 runs (38 atoms): 5 s (36 k-points) and 12 s (120 k-points) on 16 vCPUs (AMD EPYC).", "r²SCAN single point with band energies, 2 runs (38 atoms, 36 k-points): 10 s (bands at 23 k-points) and 11 s (bands at 104 k-points) on 16 vCPUs.", "r²SCAN+SOC single point with band energies (38 atoms, 36 k-points, with a search for the band edges over many further k-points): 24 s on 16 vCPUs (AMD EPYC).", "Together these used 30 vCPU-minutes.", "Of these, the runs added for a study of the band edges with spin–orbit coupling (methods run: r²SCAN, r²SCAN+SOC) used 17 vCPU-minutes.", "A calculation may also rest on runs that weren't added for it."]}}